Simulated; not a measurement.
{"subject": "Diffusion of one W adatom on α-quartz SiO₂(0001) with 9.7 geminal silanols per nm²", "series": ["Adatoms on α-quartz SiO₂(0001) with 9.7 geminal silanols per nm², in which the adatom changes"], "substrate": "The cell has H₂₈O₈₄Si₃₅ and one adatom, in 12.88 × 12.88 Å at 120°, and is 24.8 Å high. The slab was cut from the bulk crystal, with five planes of Si. Its lowest layers are held at the bulk's places, and their cut bonds are capped with OH. Its top was annealed with the learned potential PET-MAD-S 1.6, and r²SCAN+rVV10 then chose among several forms. Its lattice constants are r²SCAN+rVV10's. The clean slab was relaxed in each semilocal method, also from one random shake, which found nothing lower by over 0.02 eV.", "method": {"r²SCAN+rVV10": "Plane-wave PAW in the DFT code, with a cutoff of 570 eV (the middle of a smooth one), 2 × 2 k-points centred on Γ, Gaussian smearing of 0.01 eV extrapolated to zero, and a dipole correction. Spin is collinear, with a free moment. Each site and saddle is converged to 0.03 eV/Å on DFT's own forces, and each saddle's DFT curvature along its path is negative or nearly zero, unless a doubt says otherwise. Forces had an SCF tolerance of 1e-6 eV an atom, which is looser than the default. Each energy had the default, and the program's search for lower electronic states.", "rev-vdW-DF2": "Converged in the same way in the same cell, with a cutoff of 510 eV. Its points began at r²SCAN+rVV10's, and it had no search of its own for other sites or paths.", "PBEsol": "Converged in the same way in the same cell, with a cutoff of 510 eV. Its points began at r²SCAN+rVV10's, and it had no search of its own for other sites or paths.", "HSE06+D3(BJ)": "Single points on r²SCAN+rVV10's structures, at 510 eV, with the search for lower electronic states. D3 has its published weights, under which its coefficients can jump along a path, so the barriers are HSE06's without it. Only each route's highest saddle was repeated.", "search": "The learned potential PET-MAD-S v1.6.0 and then PET-OMat-S v1.0.0, corrected to this case's 374 r²SCAN+rVV10 points, proposed the structures. From 14 unlike places it found 38 sites and traced 72 paths between sites. Exchange with the surface's atoms isn't covered. Every energy here is DFT's, but which sites a saddle joins, and the stability of each point in other directions, rest on that corrected potential. Two uncorrected potentials also relaxed starts on and between the surface's caps. DFT tried 3 proposals of theirs, which gave no site under the lowest until then. Routes that stop at a minimum beneath the surface weren't sought.", "left_out": "The energies have no zero-point or thermal part, and no spin–orbit coupling. The cell is neutral, and the surface has no defects but those named."}, "known_errors": ["Against 87 measured barriers on flat faces, mostly of metals, r²SCAN+rVV10's median error is 26% (0.08 eV), more often too high than too low, which misses our mark of 20%. Between cases that share an adatom or a substrate and differ by over 0.1 eV, it has the right order in 169 of 186 pairs, with a mean error of 47% of the mean difference. The measurements have errors too, and those of different laboratories sometimes differ severalfold. Only 9 of them aren't on metals (Ge(001), Si(001), TiO2(110), graphene), and there the median error is 31% (0.09 eV), or 26% in PBEsol.", "Against 26 measured adsorption energies of metal atoms, nearly all on metals, r²SCAN+rVV10's median error is 26% (0.53 eV; always guessing the measured median gives 15%), and it binds too strongly in 21. That misses our mark of 10%.", "A harder search from other starts, begun on another potential, was made for 19 random cases of this sort (4 slower ones, on the less symmetric faces above all, had not ended, and may do worse). It changed 1 of 18 barriers by over 0.03 eV (+0.12 eV), and 3 more had a value in only one of the searches. Rearranged structures are only met by chance, and it met one over 0.1 eV below the usual search's lowest in 4 of those cases. In one its lowest site was 0.1 eV (3%) lower.", "Thicker or wider slabs of this sort weren't tried with an adatom."], "meanings": "An adsorption energy is from the clean slab and the free atom, and is negative where the atom binds. A barrier for hopping is the highest saddle on the lowest route that was found from the adatom's lowest site to a copy of it, less that site's energy. A structure counts as rearranged, and not as a site, if an atom of the slab has left its place, or if the adatom lies over 2 Å below where it would touch the slab from above (by covalent radii). The capping O isn't counted in that height, so a site may lie between the caps or under them. At a site no such O has come off the slab. Hydrogen isn't counted in that height, and at a site the hydrogens may have turned, and one may have left its atom, by up to 4.2 Å.", "doubts": ["Some of these results are doubtful; see the notes after them."], "energies_eV": {"adsorption energy": {"r²SCAN+rVV10": -2.851, "rev-vdW-DF2": -2.898, "PBEsol": -3.001, "HSE06+D3(BJ)": -2.791}, "adsorption energy in the rearranged structure": {"r²SCAN+rVV10": -4.891}}, "not_found": ["r²SCAN+rVV10 has no barrier for hopping in the easiest direction, as its search ended with no route whose site and highest saddle it had both matched to converged ones."], "agreement_between_methods": ["The adsorption energy spans 0.210 eV among these 4 methods, or 7% of their mean size.", "They agree on the sign of each energy that more than one of them gives."], "sites_and_saddles_in_r²SCAN+rVV10": {"lowest site": {"nearest_neighbours_A": "1 H at 1.71, 1 O at 2.01, 1 O at 2.19", "height_over_the_clean_slab's_outermost_atom_A": 0.62, "most_displaced_atom_of_the_slab_but_any_H_that_keeps_its_bond": "H, by 2.49 Å, with its neighbours 1 W at 1.71 Å", "adatom's_Bader_charge_e": 1.12, "adatom's_Hirshfeld_moment_muB": 3.51, "cell's_moment_muB": 4.0, "highest_filled_and_lowest_empty_level_at_the_sampled_k_points_from_the_vacuum_eV": {"r²SCAN+rVV10": [-4.35, -2.59], "HSE06+D3(BJ)": [-4.91, -2.36]}, "atoms_around_the_adatom_A": "W 0.00 0.00 0.00; H -0.50 -1.09 1.22; O 1.89 0.48 -0.50; O -2.06 -0.15 -0.72; H -2.33 -1.12 -0.78; O -1.05 1.85 -2.08; H 2.06 2.13 -0.65; Si 2.58 -0.48 -1.59; Si -2.45 1.16 -1.62; O 1.51 -0.82 -2.80; O -0.08 -2.73 -2.09; O -2.35 -2.73 -0.73; O 3.31 -1.78 -0.97; Si 0.45 -1.89 -3.37; H 2.85 -2.61 -0.72; O 2.33 3.07 -0.83; O -3.30 2.18 -0.69"}, "rearranged structure": {"energy_over_the_lowest_site_eV": -2.04, "nearest_neighbours_A": "1 H at 1.68, 1 H at 1.70, 1 O at 1.89, 1 O at 1.92", "height_over_the_clean_slab's_outermost_atom_A": 0.71, "most_displaced_atom_of_the_slab_but_any_H_that_keeps_its_bond": "H, by 3.41 Å, with its neighbours 1 W at 1.68 Å", "adatom's_Bader_charge_e": 1.89, "adatom's_Hirshfeld_moment_muB": 1.71, "cell's_moment_muB": 2.0, "highest_filled_and_lowest_empty_level_at_the_sampled_k_points_from_the_vacuum_eV": {"r²SCAN+rVV10": [-5.09, -3.18]}, "atoms_around_the_adatom_A": "W 0.00 0.00 0.00; H -0.10 1.00 1.35; H 0.08 -1.40 0.96; O -1.58 0.26 -1.01; O 1.70 0.64 -0.62; O 0.04 -2.18 -2.12; Si 2.64 -0.11 -1.73; Si -2.14 1.60 -1.73; O -0.82 2.43 -2.20; H 1.97 2.66 -0.73; O -2.05 -2.73 -0.49; O 1.68 -0.41 -3.01; Si 0.57 -1.49 -3.49; Si -1.10 -3.27 -1.67; H 3.01 -2.23 -0.87; O 3.43 -1.38 -1.11; O -3.03 2.53 -0.74; H -3.00 -2.66 -0.65"}}, "clean_surface": {"band_edges_on_a_Γ_centred_3x3_mesh_from_the_vacuum_eV": {"r²SCAN+rVV10": [-8.37, -1.91], "HSE06+D3(BJ)": [-9.29, -1.64]}, "the_same_at_the_k_points_of_the_adatom's_runs,_which_can_miss_the_edges": {"r²SCAN+rVV10": [-8.36, -1.91], "HSE06+D3(BJ)": [-9.28, -1.64]}}, "free_atom": {"moment_muB": {"r²SCAN+rVV10": 6.0, "rev-vdW-DF2": 6.0, "PBEsol": 6.0, "HSE06+D3(BJ)": 6.0}, "note": "Each is that method's lowest state, while the real atom has 4 unpaired electrons (by ASE's table)."}, "notes_on_the_results": {"doubts": ["The search in r²SCAN+rVV10 stopped at its limit of paths or time, with rival routes untraced, so a barrier may be too high.", "The search met a structure in which the atom has gone beneath the surface, or displaced or reacted with its atoms, and which is 2.04 eV lower in r²SCAN+rVV10. So any barriers are those of a metastable adatom, and the barrier to that structure, which wasn't calculated, may be lower.", "At the lowest site one O–H bond has gone from 0.97 to 3.33 Å, with that H 1.71 Å from the adatom. So the adsorption energy includes a partial or whole reaction with the surface, and a hop may break and remake such bonds."]}, "run_times": ["r²SCAN+rVV10 relaxation of a clean slab (147 atoms): 150 s on 16 vCPUs (AMD EPYC).", "search for sites and paths on the learned potential PET-MAD-S v1.6.0 (148 atoms): 15,876 s on 16 vCPUs (AMD EPYC).", "r²SCAN+rVV10 single points that steer the search in the DFT code, 37 runs (148 atoms): 225 to 1,406 s each on 16 vCPUs (AMD EPYC, AMD EPYC 9755, Intel Xeon, Intel Xeon 6975P-C, Intel Xeon Platinum 8488C).", "search for sites and paths on the learned potential PET-OMat-S v1.0.0, corrected to the DFT points so far, 12 runs (148 atoms): 7,503 to 20,354 s each on 16 vCPUs (AMD EPYC, Intel Xeon).", "r²SCAN+rVV10 points that settle a minimum, and its search for lower states, in the DFT code, 5 runs (148 atoms): 812 to 2,778 s each on 16 vCPUs (AMD EPYC, Intel Xeon).", "r²SCAN+rVV10 points that settle a saddle, and its search for lower states, in the DFT code, 5 runs (148 atoms): 477 to 5,155 s each on 16 vCPUs (AMD EPYC, Intel Xeon, Intel Xeon Platinum 8488C).", "search for sites between the caps, on the learned potential PET-MAD-S v1.6.0 (148 atoms): 289 s on 16 vCPUs (Intel Xeon).", "search for sites between the caps, on the learned potential PET-OMat-S v1.0.0 (148 atoms): 231 s on 16 vCPUs (AMD EPYC).", "r²SCAN+rVV10 single points that steer the search in the DFT code, 46 runs (148 atoms): 15 to 49 s each on one H100.", "r²SCAN+rVV10 points that settle a minimum, and its search for lower states, in the DFT code, 12 runs (148 atoms): 60 to 143 s each on one H100.", "r²SCAN+rVV10 points that settle a saddle, and its search for lower states, in the DFT code, 12 runs (148 atoms): 34 to 306 s each on one H100.", "r²SCAN+rVV10 single point of a clean slab, with the search for lower states, in the DFT code (147 atoms): 100 s on 16 vCPUs (AMD EPYC).", "r²SCAN+rVV10 states of a free atom in the DFT code (1 atoms): 43 s on 8 vCPUs (AMD EPYC).", "r²SCAN+rVV10 single point of a clean slab, for its band edges, in the DFT code (147 atoms): 8 s on one H200.", "rev-vdW-DF2 relaxation of a clean slab, 2 runs (147 atoms): 79 to 175 s each on 16 vCPUs (AMD EPYC).", "rev-vdW-DF2 points that settle a minimum, and its search for lower states, in the DFT code, 2 runs (148 atoms): 34 to 53 s each on one H100.", "PBEsol relaxation of a clean slab, 2 runs (147 atoms): 68 to 172 s each on 16 vCPUs (AMD EPYC).", "PBEsol points that settle a minimum, and its search for lower states, in the DFT code, 2 runs (148 atoms): 37 to 43 s each on one H100.", "rev-vdW-DF2 single point of a clean slab, with the search for lower states, in the DFT code (147 atoms): 112 s on 16 vCPUs (AMD EPYC).", "rev-vdW-DF2 states of a free atom in the DFT code (1 atoms): 27 s on 8 vCPUs (AMD EPYC).", "PBEsol single point of a clean slab, with the search for lower states, in the DFT code (147 atoms): 172 s on 16 vCPUs (AMD EPYC).", "PBEsol states of a free atom in the DFT code (1 atoms): 14 s on 8 vCPUs (AMD EPYC).", "HSE06+D3(BJ) single point of a clean slab, with the search for lower states, in the DFT code (147 atoms): 44 s on one H100.", "HSE06+D3(BJ) states of a free atom in the DFT code (1 atoms): 36 s on 8 vCPUs (AMD EPYC).", "HSE06+D3(BJ) single point of a clean slab, for its band edges, in the DFT code (147 atoms): 13 s on one H100.", "HSE06+D3(BJ) single points, with the search for lower states, in the DFT code (148 atoms): 61 s on one H100."]}